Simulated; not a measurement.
{"formula": "Ca6Bi2NS", "space_group": "Fm-3m", "property": "electric field gradients and quadrupole couplings", "method": {"name": "r²SCAN+rVV10", "program": "dft", "known_error": "In our tests on 74 crystals, 83 quadrupole couplings of various elements lay typically 10% from the measured ones, and within 25% four times in five, though small ones can be far off."}, "notes": ["The gradients are for atoms at rest. Vzz is the tensor's principal value of largest size. A coupling is the size of eQVzz/h, for the isotope's tabulated quadrupole moment Q (Stone, IAEA, INDC(NDS)-0833, 2021).", "Spin–orbit coupling is left out, which can move the gradients at and beside Bi. In our tests it moved some heavy elements' by next to nothing, and Bi's in Bi₂Se₃ by over half."], "structure": {"cell": {"a": 10.156}, "sites": [["Ca", "24e", 0.2344, 0, 0], ["Bi", "8c", 0.25, 0.25, 0.25], ["N", "4a", 0, 0, 0], ["S", "4b", 0.5, 0.5, 0.5]], "relaxed_in": "r²SCAN+rVV10", "starting_structure": "a calculated one from the Alexandria database"}, "values": {"sites": {"Ca": {"Vzz_1e21_V_per_m2": -6.99, "asymmetry": 0.0, "Vzz_axis": "along ⟨100⟩ (towards a neighbouring N)", "isotope": "43Ca", "quadrupole_coupling_size_MHz": 6.9, "highest_NQR_line_MHz": 1.48}, "Bi": {"Vzz_1e21_V_per_m2": 0.0}, "N": {"Vzz_1e21_V_per_m2": 0.0}, "S": {"Vzz_1e21_V_per_m2": 0.0}}}, "ground_state": {"method": "r²SCAN+rVV10", "program": "dft", "energy_above_hull_meV_per_atom": 88, "magnetic_order": "none"}, "notes_on_the_results": {"notes": ["Among the atoms of Ca, Vzz lies along 3 different directions."]}, "run_times": {"this_property": ["r²SCAN+rVV10 single point with electric field gradients (10 atoms, 12×12×12 k-mesh): 14 s on 16 vCPUs (AMD EPYC).", "r²SCAN+rVV10 single point with electric field gradients (10 atoms, 9×9×9 k-mesh): 18 s on 4 vCPUs (AMD EPYC).", "Together these used 4.9 vCPU-minutes."]}}